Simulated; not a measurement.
{"formula": "CrAg8", "space_group": "I4/mmm", "property": "plasma frequency and Fermi velocity", "method": {"name": "r²SCAN", "program": "The DFT code and BoltzTraP2 26.3.1", "known_error": "In our tests on 28 metals, its plasma frequencies missed the measured ones by 13% in the median and were mostly too high, most of all in the magnets Fe and FeSn, at 1.7 and 2.6 times the measured."}, "notes": ["BoltzTraP2 interpolated the bands from 2112 irreducible k-points. The sums over the Fermi surface are at 300 K, without spin–orbit coupling. The plasma frequency is Drude's, unscreened. All electrons are taken to have one mean free path λ, which isn't calculated. Correlations that make electrons heavier are left out.", "These are the figures of the magnetic order that is given, and can change much with that order.", "The remaining notes are on the crystal's structure and ground state.", "r²SCAN puts the magnetic metals Cr, Fe and Co too low in energy beside many of their compounds, so one that has been made can seem unstable, most of all where that element is among its competing phases.", "r²SCAN can give a metal moments that are too large, or that the real one lacks, and can choose the wrong order."], "structure": {"cell": {"a": 8.701, "c": 4.094}, "sites": [["Cr", "2a", 0, 0, 0], ["Ag", "8h", 0.3341, 0.3341, 0], ["Ag", "8i", 0.3325, 0, 0]], "relaxed_in": "r²SCAN", "starting_structure": "a calculated one from the Alexandria database"}, "values": {"plasma_frequency_eV": 6.11, "rms_fermi_velocity_1e5_m_per_s": 9.73, "resistivity_times_mean_free_path_1e-16_ohm_m2": 13.6, "lowest_plasma_frequency_eV": 6.02, "highest_plasma_frequency_eV": 6.29, "resistivity_times_mean_free_path_along_best_axis_1e-16_ohm_m2": 13.1, "resistivity_times_mean_free_path_along_worst_axis_1e-16_ohm_m2": 13.8, "spin_polarisation_of_current_percent": -20}, "ground_state": {"method": "r²SCAN", "program": "dft", "energy_above_hull_meV_per_atom": 74, "magnetic_order": "ferromagnetic"}, "notes_on_the_results": {"notes": ["The plasma frequency is 6.02 eV in the ab plane and 6.29 along c, with a root mean square of 6.11.", "The resistivity times λ is 13.8 × 10⁻¹⁶ Ω m² in the ab plane and 13.1 along c, with a harmonic mean of 13.6.", "The mean plasma frequency is 3.86 eV for the majority spin and 4.74 eV for the minority spin, which add in squares. In these sums the two spins have 0.11 and 0.15 states per eV and atom, with root-mean-square velocities of 9.64 and 9.80 × 10⁵ m/s. With one relaxation time, the current's spin polarisation is 20%, in favour of the minority spin."]}, "run_times": {"this_property": ["r²SCAN single point with band energies, 16 runs (9 atoms, 648 k-points, spin-polarised): from 14 s to 54 s (both of those: bands at 352 k-points) on 16 vCPUs, summing to 8.4 min.", "BoltzTraP2, band interpolation and Boltzmann transport, 5 runs (9 atoms): from 17 s (11 bands, 134 irreducible k-points) to 53 s (12 bands, 2,112 irreducible k-points) on 4 vCPUs (Intel Xeon), summing to 2.3 min.", "Together these used 2.4 vCPU-hours."]}}